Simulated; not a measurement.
{"formula": "CuCoOS", "space_group": "P2_1/m", "property": "magnetocrystalline anisotropy and orbital moments", "method": {"name": "r²SCAN with spin–orbit coupling, in the projected form, by second variation, summed by tetrahedra", "program": "dft", "known_error": "On 20 ferromagnetic metals in our tests, given their measured structures and orders, it had the measured easy direction for 16 and the anisotropy constant within a factor of two for 10, but another order can reverse its sign. r²SCAN has no unique form for spins that can tilt. On 60 random magnets with small cells, in the DFT code but with smearing, older PAW data and coarser k-meshes, the spin–orbit part in its multicollinear form, which we trust less, differed from the projected form's by a median of 21%, and had the other sign for 6. In the projected form, second variation came within 10% of self-consistent runs for 56 of the 58 of those that had both."}, "notes": ["These values belong to the calculated collinear order, which may well not be the real one, and another order would have others.", "In the calculated order, spins are parallel out to 2.78 Å, and opposed in all of the Cu–Cu pairs at 2.83 Å and in none of the Co–Co pairs at 3.57 Å. The real crystal's pattern can be another.", "An element's sites are numbered as they come in the structure.", "The remaining notes are on the crystal's structure and ground state.", "Without a U, r²SCAN can turn an insulating sulfide or selenide with moments into a metal, as r²SCAN did GaV₄S₈ in our tests, though most such metals had no gap in HSE06 either.", "r²SCAN can give a metal moments that are too large, or that the real one lacks, and can choose the wrong order."], "values": {"anisotropy_constant_MJ_per_m3": 1.63, "anisotropy_energy_meV_per_magnetic_atom": 0.3, "easy_axis": "[0.43 0 1]", "hard_axis": "[1 0 −0.08]", "direction_is_clear_of_the_k_point_error": true, "orbital_moments_μB": {"spins along [0.43 0 1]": {"Cu": 0.059, "Co": 0.094, "O": -0.002, "S": 0.002}, "spins along b": {"Cu": 0.026, "Co": 0.089, "O": 0.0, "S": 0.004}}}, "structure": {"cell": {"a": 3.708, "b": 3.568, "c": 8.789, "beta": 90.17}, "sites": [["Cu", "2e", 0.245, 0.25, 0.4366], ["Co", "2e", 0.1246, 0.25, 0.9027], ["O", "2e", 0.7469, 0.25, 0.4822], ["S", "2e", 0.2835, 0.25, 0.1522]], "relaxed_in": "r²SCAN", "starting_structure": "a calculated one from the Open Quantum Materials Database"}, "ground_state": {"method": "r²SCAN", "program": "dft", "energy_above_hull_meV_per_atom": 468, "magnetic_order": "antiferromagnetic"}, "notes_on_the_results": {"notes": ["Spin–orbit coupling is added to the collinear state by second variation. In r²SCAN the spin moments within atomic spheres are Cu ±0.55, Co ±2.28, O ±0.16, S ±0.13 μB. The magnetic atoms are taken to be those of Cu and Co.", "The easiest direction is [0.43 0 1]. Spins along b cost 0.296 meV per magnetic atom more, and along [1 0 −0.08], the hardest, 0.367. The barrier between the first two is K = 1.63 MJ/m³, to within about 0.05 from the k-points and how they are summed.", "In meV per magnetic atom, the energy along b less that along [0.43 0 1] is made of +0.289 from spin–orbit coupling in second variation with smearing, +0.015 from removing the smearing and −0.008 from the dipolar fields between the atoms (without a sample's shape). Half the change in each element's spin–orbit energy is Cu +0.080, Co +0.271, O −0.004, S −0.065. That splits what two elements cause together equally between them, and would add up to the first part if second order were exact.", "Orbital moments are means over a site's atoms, projected on orthogonalised (Löwdin) atomic orbitals, in second variation, and positive where parallel to the atom's spin.", "The dipolar part is summed over the spin density of the run without spin–orbit coupling. It leaves out each atom's field on itself, taking an atom to be all the points that lie nearest to it. With touching spheres as the atoms, it would be −0.007 meV per magnetic atom, in place of −0.008.", "In its projected form, r²SCAN sees the spin density only along the direction that is being tested, so a tilt of the spins away from that direction has no exchange field.", "The finest k-mesh has 1,440 points. The directions' energies are summed on it by tetrahedra, which have no smearing but converge more slowly with the k-mesh. The density, the spin and orbital moments and the elements' shares have a Gaussian smearing of 0.1 eV. The PAW data and the cutoff, of 594 eV, are the defaults of the DFT code.", "The anisotropy is for 0 K, and includes the dipolar energy. We haven't tested the orbital moments against measurements. The anisotropy belongs to the distorted crystal, and can be quite different in space group P4/nmm, with which the relaxation began.", "The remaining notes are on the crystal's structure and ground state.", "The crystal's relaxation began in space group P4/nmm with 8 atoms in the primitive cell, and didn't keep that symmetry."]}, "run_times": {"this_property": ["r²SCAN single point (16 atoms, 180 k-points, spin-polarised): 49 s on 8 vCPUs (Intel Xeon).", "NumPy and SciPy, dipolar sum over the spin density: 8 s on 8 vCPUs (Intel Xeon).", "r²SCAN single point with force-theorem magnetic anisotropy, continued from the converged state (16 atoms, 180 k-points, 1,440-point k-mesh for the non-self-consistent bands, spin-polarised): 5.5 min on 8 vCPUs (Intel Xeon).", "Together these used 51 vCPU-minutes."]}}